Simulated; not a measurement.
{"formula": "Sc3Ni6Al2", "space_group": "Im-3m", "property": "phonon-limited electrical resistivity", "method": {"name": "Harmonic phonons and their coupling to the electrons by linear response in r²SCAN, without spin–orbit coupling, and then the Boltzmann equation, whose result our own script scales to the converged plasma energy", "program": "dft", "known_error": "In our tests it gave 0.35 to 1.6 times the measured resistivities of 37 compounds, and typically 0.85 times."}, "notes": ["The mesh of phonons stands for a supercell 15 Å wide. The electrons' smearing of 0.4 eV, with which the phonons were calculated, can hide a weak charge-density wave. For the sums over the Fermi surface, the phonons and their coupling were interpolated onto a much denser mesh.", "The wire is a square one along an edge of the cubic cell, whose walls scatter every electron diffusely. Wires in other directions may differ: in our two tests on cubic metals, they gave up to 7% more in NiAl, and about twice as much in ReO₃.", "The mean free path isn't scaled to the converged plasma energy, and its convergence with the mesh for the Fermi surface wasn't checked. With an eighth of the points on the mesh for the Fermi surface, the resistivity comes out within 1%, and the wire's differs by under 1%. The full mesh's density of states is within 3% of the converged one. The phonons' own mesh wasn't refined.", "In our tests on 20 superconductors, λ in r²SCAN was typically 1.5 times the value inferred from experiment."], "values": {"resistivity_300K_microohm_cm": 51, "resistivity_rise_300K_percent_per_K": 0.38, "resistivity_77K_microohm_cm": 6.0, "resistivity_of_8nm_wire_along_best_of_three_axes_300K_microohm_cm": 80, "current_weighted_mean_free_path_300K_nm": 5.5, "drude_lifetime_300K_fs": 18, "electronic_thermal_conductivity_by_wiedemann_franz_300K_W_per_m_K": 14, "plasma_energy_eV": 2.3, "root_mean_square_fermi_speed_1e6_m_per_s": 0.23, "states_of_both_spins_at_fermi_level_per_eV_per_atom": 0.53, "electron_phonon_coupling_lambda": 0.23, "transport_electron_phonon_coupling": 0.23, "phonon_energy_below_which_half_of_the_transport_coupling_lies_meV": 22, "phonon_energy_below_which_half_of_the_resistivity_at_77K_lies_meV": 19}, "structure": {"cell": {"a": 8.557}, "sites": [["Sc", "12e", 0.2911, 0, 0], ["Ni", "24h", 0, 0.3396, 0.3396], ["Al", "8c", 0.25, 0.25, 0.25]], "relaxed_in": "r²SCAN", "starting_structure": "a calculated one from the Alexandria database"}, "ground_state": {"method": "r²SCAN", "program": "dft", "energy_above_hull_meV_per_atom": 0, "magnetic_order": "none"}, "notes_on_the_results": {"notes": ["In μΩ cm, the resistivity is 1207 times the transport coupling, λ_tr, over the square of the plasma energy in eV, times 0.93 for how fully 300 K excites the phonons, and times 1.05 for the rest: the current favours the states that scatter least, and the bands change within kT of the Fermi level. The rise with temperature and the value at 77 K are by Ziman's formula, which at 77 K lay 10 to 80% above the full Boltzmann equation in our tests."]}, "run_times": {"this_property": ["r²SCAN single point, 2 runs (22 atoms): 9 s (3×3×3 k-mesh) and 29 s (7×7×7 k-mesh) on 4 vCPUs (Intel Xeon).", "r²SCAN relaxation (22 atoms, 5×5×5 k-mesh, 2 steps): 12 s on 16 vCPUs (Intel Xeon).", "r²SCAN DFPT electron–phonon coupling with its ground state, Boltzmann resistivity and Eliashberg equations (22 atoms, 4×4×4 k-mesh, 2×2×2 q-mesh, 12×12×12 fine k- and q-mesh): 29 min on 60 vCPUs (Intel Xeon).", "Together these used 29 vCPU-hours."]}}